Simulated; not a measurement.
{"defect": "a vacancy of O", "place": "0.6 Å into the amorphous ZrO₂ from interface 2, amorphous ZrO₂ over amorphous SiO₂", "stack": "amorphous ZrO₂ on amorphous SiO₂", "series": ["the O vacancy in a stack of amorphous ZrO₂ on amorphous SiO₂, by its depth at interface 2, amorphous ZrO₂ over amorphous SiO₂"], "model": "The clean cell has 225 atoms and is 11.0 × 11.0 Å in the plane. It repeats 12 Å of amorphous ZrO₂ and 12 Å of amorphous SiO₂, with no vacuum. The periodic stack has 12 Å of amorphous ZrO₂ and 12 Å of amorphous SiO₂, with two abrupt interfaces and no hydrogen. Both glasses were melted and quenched together, with walls to keep their cations from mixing, on the learned potential NEP89, and then annealed on the learned potential PET-MAD, while a restraint kept the layers from polarising along the normal. This one was chosen from 12 that r²SCAN relaxed, by their energies, gaps, built-in fields and odd coordinations. It was made with Hf, of which Zr then replaced all. r²SCAN aged it by keeping whichever of 483 local disturbances lowered it, and relaxed its atoms and its period at a fixed area. It is one model of many possible local structures.", "method": "Plane-wave PAW DFT in our DFT code, with waves that fade out about a cutoff of 510 eV and end at 561, the one k-point (¼, ¼, ¼) and 0.01 eV of Gaussian smearing. The meta-GGA r²SCAN and the screened hybrid HSE06 each relaxed all the atoms, at a fixed lattice. The learned potential PET-MAD, which knows no charge, relaxed 76 starts near this site and proposed 9 forms. Rough neutral single points, and then the relaxed states' orbitals, suggested which charges could be stable with the Fermi level between about -0.5 and 6.7 eV on HSE06's scale below. No charge past ±4 was tried, nor past ±2 in a cell that differs from the clean one only by an O atom or an added H. r²SCAN relaxed the likeliest forms, and some that were built by rule, with the charge +2, +1, 0, −1 or −2. In each charge that it held, it also relaxed any new form among the lowest two that another learned potential found from those forms and 32 or more distortions. That search had two rounds, whose starts and forms are counted together, repeats included. The second had more and other distortions, and handed up to twice as many forms to r²SCAN. HSE06 relaxed the lowest of them and further starts, with the charge +2, +1, 0, −1 or −2. Each charge's lowest state was then solved again, in every functional, with a free spin and a search for lower electronic states. A charge counts only if it stays at the defect. Its periodic images are removed by this study's own solution of Komsa and Pasquarello's model, with a Gaussian charge and a fitted dipole between layers of calculated permittivity, lined up at the far atoms. As a check, HSE06 relaxed each state again in a cell of twice the area, without that search. A layer's band edges are calculated apart, in the same functional on a k-mesh, and lined up by the potential at its inner atoms. They are the bulk material's, and lack a thin layer's confinement, though a monolayer's are those of the lone sheet. A crystal's have r²SCAN's shift from spin–orbit coupling, which nothing else has, and a glass's lie in the tails of its bands. No energy has vibrations or temperature.", "known_errors": "Against 10 measured levels of dangling bonds at Si and SiC under SiO₂, HSE06 was 0.58 eV off on average (28% of the gap). That failed our check, as it did no better between like cases than predicting no change. On Si its +1/0 levels were on average 0.31 eV too low (28%), and its 0/−1 levels 0.13 eV too high (12%). On SiC those of a C adatom over a second-layer C, which may not be the measured centre, were 2.01 eV too high (62%). Against 46 measured levels of main-group defects in bulk crystals, placed in the middle of such stacks' channels, HSE06 gave a value for 43, and was 0.13 eV off on average (7% of the gap). That missed our marks, but beat predicting no change between like cases. Against 24 measured levels of transition metals placed likewise, HSE06 was 0.18 eV off on average (13% of the gap). That passed our check. Against 9 measured levels in insulators, which are less surely assigned, HSE06 gave a value for 7, and was 0.54 eV off on average (8% of the insulator's calculated gap), mostly too low. That missed our marks, but beat predicting no change between like cases. Against 36 measured valence offsets at insulators, HSE06 was 0.73 eV off on average (36% of their size), mostly too low. That missed our marks, but beat predicting no change between like cases. HSE06's isotropic hyperfine couplings were a median of 22% from 9 measured ones. That missed our marks, but beat predicting no change between like cases. A 4×4 k-mesh moved r²SCAN's formation energies of seven defects by up to 0.03 eV (about 1%) in a stack on Si that is 12 Å wide, and a Si vacancy's by 0.18 eV (about 5%) in one of 11 Å. The search for forms had one round unless the method says two, and it can miss a lower one, above all in a glass. After one round, a harder search put some charge over 0.1 eV lower in r²SCAN in 18 of 70 random defects, by 0.55 eV on average (19% of those formation energies) and up to 1.3. After two, a third round did so in 8 of 50 others, by 0.47 eV on average (23% of those formation energies) and up to 1.0. A state with fewer than two unpaired electrons had our DFT code's light search for lower electronic states, and its standard one lowered none of 180 such states. In 139 defects, VASP's r²SCAN levels on the same structures differed by 0.02 eV on average (0.8% of the first layer's HSE06 gap).", "notes": ["In HSE06's charge +2 every held start rebonded, so that the defect left the site at which it was made, or spread into the glass. A level to a charge that stayed includes that rearrangement, which needn't be undone when the carrier returns.", "In r²SCAN charge +1 lies 1.72 eV lower, by its relaxation alone, once the defect has moved to a site nearby, which isn't counted here.", "In HSE06 these atoms have left their sites in the clean stack, by up to 2.3 Å: in charge 0, −1 and −2, Zr27. The energies and levels of such a charge include that rearrangement.", "In charge 0, −1 and −2 the atoms ended in different forms in HSE06 and r²SCAN, so part of their difference is one of structure.", "A cell of twice the area moves HSE06's energy of charge −1 by -0.16 eV, so the values aren't converged to better than that.", "No vacancy was annealed. An ionic glass can close up around an ionised one, so charge +2 may reach lower forms, which would raise its levels. In two bulk cells of amorphous IGZO, anneals gained 0.5 to 0.9 eV, though much of that may have been the glass's own ageing.", "A level within about 1 eV of an edge of amorphous ZrO₂ may be that of a carrier which the glass traps by itself, beside the defect.", "At a level outside the gap of amorphous ZrO₂, one of the two charges would in time give its carrier to those bands. It stays at the defect here, since this thin cell's gap is wider or its own atoms hold it."], "conventions": "Edges, levels and orbitals count from each functional's own valence edge of amorphous ZrO₂, where that layer comes nearest to the defect. A formation energy has the Fermi level there, and exchanges atoms with O₂ molecules. Atoms keep their numbers in the clean stack. The near atoms' places count from the defect's centre, with z across the layers. Each is at its periodic image nearest that, so a bond may cross the cell's edge. An IAO charge is an atom's charge in our DFT code's intrinsic atomic orbitals. A distortion includes any shift of whole layers against each other, which so small a cell can exaggerate.", "the_site_in_the_clean_stack_in_HSE06": {"atoms": [{"atom": "O223", "bonds_angstrom": ["Si 1.675", "Zr 2.179", "Zr 2.191"], "bond_angles_degrees": [103.5, 118.6, 137.9], "iao_charge": -0.87}], "distances_between_its_neighbours_angstrom": [3.04, 3.61, 3.76]}, "band_edges_eV": {"HSE06": {"amorphous ZrO₂": {"valence": 0.0, "conduction": 5.06}, "amorphous SiO₂": {"valence": -0.47, "conduction": 7.0}}, "HISS": {"amorphous ZrO₂": {"valence": 0.0, "conduction": 5.85}, "amorphous SiO₂": {"valence": -0.59, "conduction": 7.95}}, "TASK": {"amorphous ZrO₂": {"valence": 0.0, "conduction": 4.67}, "amorphous SiO₂": {"valence": -0.47, "conduction": 8.03}}, "r²SCAN": {"amorphous ZrO₂": {"valence": 0.0, "conduction": 3.99}, "amorphous SiO₂": {"valence": -0.37, "conduction": 5.99}}}, "lowest held charges as the Fermi level rises through the gap of amorphous ZrO₂": {"HSE06": ["+2", "0", "−1", "−2"], "HISS": ["+2", "0", "−1", "−2"], "TASK": ["+2", "0", "−2"], "r²SCAN": ["+2", "0", "−1"]}, "charge_transition_levels": [{"charges": "+2/+1", "eV": {"HSE06": 6.16, "HISS": 6.82, "TASK": 6.04, "r²SCAN": 5.47}, "against amorphous ZrO₂": {"over the conduction edge": ["HSE06", "HISS", "TASK", "r²SCAN"]}, "in_HSE06": {"both_charges_can_be_the_lowest": false, "mass_weighted_distortion_angstrom_root_u": 18.6, "note": "The two charges differ in their bonds, so the distortion and any relaxation energy include that rebonding, which may have a barrier.", "from the edges of amorphous ZrO₂, eV": {"over_valence": 6.16, "under_conduction": -1.1}, "from the edges of amorphous SiO₂, eV": {"over_valence": 6.63, "under_conduction": 0.84}, "at the fixed atoms of charge +1": {"vertical_level_eV": 0.9}, "eV in a cell of twice the area": 6.07}}, {"charges": "+2/0", "eV": {"HSE06": 4.37, "HISS": 5.0, "TASK": 4.16, "r²SCAN": 3.67}, "against amorphous ZrO₂": {"in the gap": ["HSE06", "HISS", "TASK", "r²SCAN"]}, "in_HSE06": {"both_charges_can_be_the_lowest": true, "mass_weighted_distortion_angstrom_root_u": 31.2, "note": "The two charges differ in their bonds, so the distortion and any relaxation energy include that rebonding, which may have a barrier.", "from the edges of amorphous ZrO₂, eV": {"over_valence": 4.37, "under_conduction": 0.7}, "from the edges of amorphous SiO₂, eV": {"over_valence": 4.84, "under_conduction": 2.64}, "eV in a cell of twice the area": 4.26}}, {"charges": "+1/0", "eV": {"HSE06": 2.57, "HISS": 3.19, "TASK": 2.29, "r²SCAN": 1.86}, "against amorphous ZrO₂": {"in the gap": ["HSE06", "HISS", "TASK", "r²SCAN"]}, "in_HSE06": {"both_charges_can_be_the_lowest": false, "mass_weighted_distortion_angstrom_root_u": 26.2, "note": "The two charges differ in their bonds, so the distortion and any relaxation energy include that rebonding, which may have a barrier.", "from the edges of amorphous ZrO₂, eV": {"over_valence": 2.57, "under_conduction": 2.49}, "from the edges of amorphous SiO₂, eV": {"over_valence": 3.04, "under_conduction": 4.43}, "at the fixed atoms of charge +1": {"vertical_level_eV": 4.6, "relaxation_energy_eV": 2.03}, "at the fixed atoms of charge 0": {"vertical_level_eV": 0.96, "relaxation_energy_eV": 1.61}, "eV in a cell of twice the area": 2.45}}, {"charges": "0/−1", "eV": {"HSE06": 4.75, "HISS": 5.41, "TASK": 4.37, "r²SCAN": 3.93}, "against amorphous ZrO₂": {"in the gap": ["HSE06", "HISS", "TASK", "r²SCAN"]}, "in_HSE06": {"both_charges_can_be_the_lowest": true, "from the edges of amorphous ZrO₂, eV": {"over_valence": 4.75, "under_conduction": 0.31}, "from the edges of amorphous SiO₂, eV": {"over_valence": 5.22, "under_conduction": 2.25}, "at the fixed atoms of charge −1": {"vertical_level_eV": 3.62, "relaxation_energy_eV": 1.13}, "eV in a cell of twice the area": 4.69}}, {"charges": "−1/−2", "eV": {"HSE06": 4.95, "HISS": 5.71, "TASK": 4.2, "r²SCAN": 4.14}, "against amorphous ZrO₂": {"in the gap": ["HSE06", "HISS", "TASK"], "over the conduction edge": ["r²SCAN"]}, "in_HSE06": {"both_charges_can_be_the_lowest": true, "note": "The two charges differ in their bonds, so the distortion and any relaxation energy include that rebonding, which may have a barrier.", "from the edges of amorphous ZrO₂, eV": {"over_valence": 4.95, "under_conduction": 0.12}, "from the edges of amorphous SiO₂, eV": {"over_valence": 5.42, "under_conduction": 2.06}, "at the fixed atoms of charge −2": {"vertical_level_eV": 3.81, "relaxation_energy_eV": 1.14}, "eV in a cell of twice the area": 5.13}}], "U = E(q+1) + E(q−1) − 2E(q), in eV, by q": {"0": {"HSE06": 2.19, "HISS": 2.23, "TASK": 2.09, "r²SCAN": 2.07}, "−1": {"HSE06": 0.19, "HISS": 0.3, "TASK": -0.17, "r²SCAN": 0.21}}, "charge_states": [{"charge": "+2", "formation_energy_eV": {"HSE06": -2.64, "HISS": -3.46, "r²SCAN": -1.0}, "in_HSE06": {"net_spin_moment_mu_B": 0, "atoms": [{"atom": "Si146", "bonds_angstrom": {"O176": 1.617, "O157": 1.635, "O118": 1.638, "O85": 1.657}, "bond_angles_degrees": [102.1, 104.4, 109.8, 110.5, 112.3, 117.5], "iao_charge": 1.8, "iao_charge_in_the_clean_stack": 1.79}, {"atom": "Zr31", "bonds_angstrom": {"O105": 2.009, "O115": 2.075, "O103": 2.146, "O187": 2.185, "O85": 2.196, "O89": 2.31, "O203": 2.322}, "iao_charge": 1.65, "iao_charge_in_the_clean_stack": 1.62}, {"atom": "Zr27", "bonds_angstrom": {"O81": 1.915, "O99": 2.134, "O169": 2.182, "O178": 2.223, "O70": 2.236, "O85": 2.375}, "iao_charge": 1.7, "iao_charge_in_the_clean_stack": 1.69}, {"atom": "Zr21", "bonds_angstrom": {"O102": 1.987, "O115": 2.013, "O170": 2.08, "O187": 2.107, "O208": 2.23, "O62": 2.411, "O216": 2.717}, "iao_charge": 1.64, "iao_charge_in_the_clean_stack": 1.68}, {"atom": "O85", "bonds_angstrom": {"Si146": 1.657, "Zr31": 2.196, "Zr27": 2.375}, "bond_angles_degrees": [115.1, 117.4, 126.9], "iao_charge": -0.91, "iao_charge_in_the_clean_stack": -0.89}, {"atom": "O157", "bonds_angstrom": {"Si127": 1.628, "Si146": 1.635}, "bond_angles_degrees": [153.7], "iao_charge": -0.92, "iao_charge_in_the_clean_stack": -0.83}], "distances_across_the_defect_angstrom": {"Si146–Zr27": 3.42, "Si146–Zr31": 3.45, "Zr31–Zr27": 3.91}, "new_bonds_angstrom": {"Zr13–O70": 2.58, "Zr15–O186": 2.53, "Zr21–O216": 2.72, "Zr27–O85": 2.37, "Zr27–O169": 2.18, "Si146–O157": 1.63}, "broken_bonds_angstrom": {"Zr21–O85": 4.49, "Zr27–O157": 3.07}, "largest_move_of_a_host_atom_angstrom": {"within 5 Å": 2.64, "beyond": 0.48}, "included_correction_for_periodic_images_eV": 0.17, "near_atoms_angstrom": {"O85": [-0.02, 0.18, 0.03], "Si146": [0.22, 0.13, -1.61], "Zr31": [0.94, -1.08, 1.55], "Zr27": [-1.83, 1.55, 0.74], "O118": [-0.02, -1.4, -2.15], "O157": [-0.79, 1.29, -2.14], "O176": [1.7, 0.65, -2.02], "O115": [0.44, -2.72, 0.37], "O105": [0.22, 0.16, 2.95], "O178": [-2.93, -0.37, 0.56], "O89": [-1.1, -1.94, 2.2], "O81": [-0.62, 2.63, 1.75], "O203": [2.86, 0.14, 1.98], "O99": [-2.42, 0.9, 2.68], "O187": [2.72, -2.29, 1.15], "Si132": [-0.65, -2.93, -2.26], "O169": [-2.3, 2.89, -0.92], "Si127": [-1.32, 2.83, -2.24], "O59": [2.99, 2.48, -0.61], "Si128": [2.86, 1.78, -2.07], "O103": [1.23, -2.29, 3.3], "Zr21": [2.04, -3.81, -0.14], "O62": [0.58, -4.12, -2.04], "O70": [-3.55, 2.84, 1.34], "O216": [-0.19, -5.35, 0.08], "O208": [2.0, 5.14, -1.02], "O102": [2.26, -4.97, 1.45], "O170": [4.04, -4.1, -0.64]}}, "change of HSE06's formation energy in a cell of twice the area, eV": 0.11}, {"charge": "+1", "formation_energy_eV": {"HSE06": 3.53, "HISS": 3.36, "r²SCAN": 4.47}, "in_HSE06": {"net_spin_moment_mu_B": 1, "atoms": [{"atom": "Si146", "bonds_angstrom": {"O85": 1.618, "O176": 1.62, "O118": 1.629}, "bond_angles_degrees": [107.8, 114.9, 117.4], "iao_charge": 1.42, "iao_charge_in_the_clean_stack": 1.79}, {"atom": "Zr31", "bonds_angstrom": {"O105": 2.03, "O103": 2.129, "O187": 2.14, "O115": 2.192, "O89": 2.22, "O203": 2.29, "O85": 2.298}, "iao_charge": 1.57, "iao_charge_in_the_clean_stack": 1.62}, {"atom": "Zr27", "bonds_angstrom": {"O81": 1.967, "O157": 1.986, "O70": 2.028, "O99": 2.221, "O178": 2.239}, "iao_charge": 1.62, "iao_charge_in_the_clean_stack": 1.69}, {"atom": "Zr2", "bonds_angstrom": {"O97": 2.02, "O108": 2.052, "O103": 2.06, "O120": 2.096, "O89": 2.144, "O211": 2.159}, "iao_charge": 1.57, "iao_charge_in_the_clean_stack": 1.58}, {"atom": "O105", "bonds_angstrom": {"Zr31": 2.03, "Zr39": 2.217, "Zr29": 2.274}, "bond_angles_degrees": [102.5, 110.1, 141.7], "iao_charge": -0.82, "iao_charge_in_the_clean_stack": -0.8}, {"atom": "Zr28", "bonds_angstrom": {"O75": 2.022, "O115": 2.022, "O216": 2.038, "O183": 2.039, "O92": 2.134, "O212": 2.321}, "iao_charge": 1.63, "iao_charge_in_the_clean_stack": 1.64}, {"atom": "O89", "bonds_angstrom": {"Zr26": 2.033, "Zr2": 2.144, "Zr31": 2.22}, "bond_angles_degrees": [96.3, 108.9, 153.5], "iao_charge": -0.8, "iao_charge_in_the_clean_stack": -0.8}], "distances_across_the_defect_angstrom": {"Si146–Zr31": 3.23, "Si146–Zr27": 3.99, "Zr31–Zr27": 4.14}, "new_bonds_angstrom": {"Zr39–O105": 2.22}, "broken_bonds_angstrom": {"Zr2–O105": 3.12, "Zr28–O89": 3.33}, "largest_move_of_a_host_atom_angstrom": {"within 5 Å": 0.71, "beyond": 0.22}, "hirshfeld_spins": {"Si146": 0.47, "Zr31": 0.1, "O85": 0.1, "Zr27": 0.09}, "hyperfine_couplings_MHz": [{"atom": "Si146", "isotope": "Si-29", "isotropic": -576.3, "principal_values": [-656.3, -536.5, -536.0]}, {"atom": "O85", "isotope": "O-17", "isotropic": -47.3, "principal_values": [-79.0, -31.9, -31.0]}, {"atom": "O176", "isotope": "O-17", "isotropic": -56.7, "principal_values": [-73.8, -48.6, -47.8]}, {"atom": "O118", "isotope": "O-17", "isotropic": -47.4, "principal_values": [-63.1, -39.9, -39.2]}], "localised_orbitals": [{"eV": 1.72, "spin": "up", "filling": 1.0, "share_on_the_near_atoms": 0.94, "largest_shares": {"Si146": 0.45, "O85": 0.12, "O176": 0.07}}, {"eV": 4.21, "spin": "down", "filling": 0.0, "share_on_the_near_atoms": 0.88, "largest_shares": {"Si146": 0.31, "Zr31": 0.14, "Zr27": 0.1, "O85": 0.08}}], "included_correction_for_periodic_images_eV": 0.02, "near_atoms_angstrom": {"Si146": [0.74, -0.47, -1.49], "O85": [1.72, -1.33, -0.54], "Zr31": [1.09, -1.1, 1.65], "Zr27": [-1.9, 1.59, 0.68], "O105": [0.69, 0.7, 2.5], "O176": [1.42, 0.82, -2.2], "O157": [-1.43, 2.03, -1.2], "O118": [-0.07, -1.51, -2.45], "O178": [-2.85, -0.43, 0.56], "O89": [-0.89, -1.38, 2.62], "O115": [0.28, -2.96, 0.84], "O81": [-0.77, 2.78, 1.76], "O203": [3.06, 0.01, 1.99], "O99": [-2.45, 0.91, 2.72], "O59": [2.72, 2.58, -0.61], "Si128": [2.71, 1.85, -2.05], "O75": [-1.74, -3.27, -1.2], "Si132": [-0.71, -3.02, -2.4], "O187": [2.75, -2.43, 1.41], "Zr26": [-2.92, -1.34, 2.64], "Zr29": [-0.86, 1.78, 3.77], "O103": [1.36, -2.15, 3.48], "Zr28": [-1.44, -4.02, 0.66], "Zr39": [2.58, 1.69, 3.11], "O70": [-3.61, 2.63, 0.98], "O183": [-3.05, -3.09, 1.5], "Zr2": [-0.17, -1.4, 4.64], "O97": [0.04, 0.55, 5.12], "O211": [-2.29, -1.0, 4.75], "O216": [-0.4, 5.38, -0.06], "O92": [-1.03, -5.15, 2.42], "O108": [-0.98, -3.18, 5.25], "O212": [-3.2, 5.48, 0.83], "O120": [1.18, -1.67, 6.21]}}, "change of HSE06's formation energy in a cell of twice the area, eV": 0.02}, {"charge": "0", "formation_energy_eV": {"HSE06": 6.1, "HISS": 6.55, "r²SCAN": 6.33}, "in_HSE06": {"net_spin_moment_mu_B": 0, "atoms": [{"atom": "Si146", "bonds_angstrom": {"O85": 1.656, "O118": 1.662, "O176": 1.667, "Zr27": 3.131, "Zr31": 3.156}, "iao_charge": 1.15, "iao_charge_in_the_clean_stack": 1.79}, {"atom": "Zr31", "bonds_angstrom": {"O105": 2.054, "O115": 2.08, "O89": 2.1, "O103": 2.125, "O187": 2.136, "O203": 2.421, "Si146": 3.156}, "iao_charge": 1.51, "iao_charge_in_the_clean_stack": 1.62}, {"atom": "Zr27", "bonds_angstrom": {"O157": 1.977, "O81": 1.997, "O105": 2.067, "O59": 2.157, "O112": 2.365, "Si146": 3.131}, "iao_charge": 1.49, "iao_charge_in_the_clean_stack": 1.69}, {"atom": "Zr2", "bonds_angstrom": {"O97": 2.022, "O108": 2.056, "O120": 2.082, "O103": 2.083, "O211": 2.105, "O89": 2.121}, "iao_charge": 1.56, "iao_charge_in_the_clean_stack": 1.58}, {"atom": "O105", "bonds_angstrom": {"Zr31": 2.054, "Zr27": 2.067, "Zr29": 2.303, "Zr39": 2.662}, "bond_angles_degrees": [94.5, 97.5, 105.2, 107.5, 112.4, 132.1], "iao_charge": -0.8, "iao_charge_in_the_clean_stack": -0.8}, {"atom": "O70", "bonds_angstrom": {"Zr12": 2.036, "Zr4": 2.06, "Zr13": 2.249}, "bond_angles_degrees": [103.1, 104.4, 144.4], "iao_charge": -0.8, "iao_charge_in_the_clean_stack": -0.86}, {"atom": "O99", "bonds_angstrom": {"Zr29": 2.011, "Zr12": 2.028, "Zr26": 2.228}, "bond_angles_degrees": [103.7, 123.1, 132.4], "iao_charge": -0.78, "iao_charge_in_the_clean_stack": -0.83}, {"atom": "O178", "bonds_angstrom": {"Si145": 1.592, "Zr26": 2.035}, "bond_angles_degrees": [119.4], "iao_charge": -0.89, "iao_charge_in_the_clean_stack": -0.91}], "distances_across_the_defect_angstrom": {"Si146–Zr27": 3.13, "Si146–Zr31": 3.16, "Zr31–Zr27": 3.43}, "new_bonds_angstrom": {"Zr13–O70": 2.25, "Zr27–O59": 2.16, "Zr27–O105": 2.07, "Zr27–O112": 2.37, "Zr27–Si146": 3.13}, "broken_bonds_angstrom": {"Zr2–O105": 3.53, "Zr27–O70": 4.57, "Zr27–O99": 4.18, "Zr27–O178": 4.38, "Zr28–O89": 3.25, "Zr31–O85": 3.26}, "largest_move_of_a_host_atom_angstrom": {"within 5 Å": 2.28, "beyond": 0.77}, "localised_orbitals": [{"eV": 1.57, "spin": "both", "filling": 1.0, "share_on_the_near_atoms": 0.94, "largest_shares": {"Si146": 0.38, "Zr27": 0.12, "O85": 0.09, "Zr31": 0.09}}, {"eV": 5.3, "spin": "both", "filling": 0.0, "share_on_the_near_atoms": 0.39, "largest_shares": {"Zr27": 0.16, "Zr22": 0.09, "Zr31": 0.08, "Zr16": 0.05}}], "included_correction_for_periodic_images_eV": 0.0, "near_atoms_angstrom": {"Si146": [0.94, -0.55, -1.41], "Zr27": [0.55, 1.98, 0.38], "Zr31": [0.96, -1.16, 1.69], "O105": [0.53, 0.81, 2.09], "O157": [-0.63, 2.19, -1.19], "O118": [-0.26, -1.38, -2.2], "O115": [0.28, -2.8, 0.62], "O176": [1.48, 0.68, -2.39], "O85": [2.12, -1.71, -1.3], "O178": [-2.92, -0.68, 0.69], "O89": [-0.88, -1.43, 2.66], "O81": [-0.58, 3.0, 1.67], "O59": [2.31, 2.56, -0.72], "O203": [3.0, 0.09, 2.05], "Si132": [-0.81, -2.89, -2.31], "O187": [2.68, -2.37, 1.33], "Si128": [2.65, 1.77, -2.14], "O99": [-2.54, 0.85, 2.96], "Zr29": [-0.89, 1.81, 3.6], "Zr26": [-2.98, -1.31, 2.63], "O112": [2.05, 3.26, 1.69], "Si145": [-4.18, -0.92, -0.25], "O103": [1.33, -2.22, 3.49], "Zr39": [2.74, 1.8, 3.2], "Zr2": [-0.21, -1.47, 4.67], "O97": [0.03, 0.53, 4.9], "O70": [-3.74, 3.15, 1.46], "O211": [-2.28, -1.1, 4.81], "Zr12": [-4.35, 1.75, 2.8], "Zr4": [-4.2, 4.08, -0.32], "O108": [-0.99, -3.28, 5.26], "Zr13": [-2.96, 4.84, 2.73], "O120": [1.17, -1.67, 6.21]}}, "change of HSE06's formation energy in a cell of twice the area, eV": -0.09, "higher_forms_without_the_electronic_search": {"r²SCAN": [{"eV_higher": 0.04, "net_spin_moment_mu_B": 0, "new_bonds_angstrom": {"Zr13–O70": 2.26, "Zr27–O59": 2.17, "Zr27–O105": 2.08, "Zr27–O112": 2.35, "Zr27–Si146": 3.15}, "broken_bonds_angstrom": {"Zr2–O105": 3.52, "Zr27–O70": 4.53, "Zr27–O99": 4.16, "Zr27–O178": 4.36, "Zr28–O89": 3.23, "Zr31–O85": 3.27}}, {"eV_higher": 0.34, "net_spin_moment_mu_B": 0}, {"eV_higher": 0.38, "net_spin_moment_mu_B": 0, "new_bonds_angstrom": {"Zr13–O70": 2.6, "Zr27–O169": 2.25}, "broken_bonds_angstrom": {"Zr31–O85": 3.32}}]}}, {"charge": "−1", "formation_energy_eV": {"HSE06": 10.85, "HISS": 11.96, "r²SCAN": 10.27}, "in_HSE06": {"net_spin_moment_mu_B": 1, "atoms": [{"atom": "Si146", "bonds_angstrom": {"O85": 1.66, "O118": 1.67, "O176": 1.673, "Zr31": 3.102, "Zr27": 3.213}, "iao_charge": 1.11, "iao_charge_in_the_clean_stack": 1.79}, {"atom": "Zr31", "bonds_angstrom": {"O105": 2.063, "O115": 2.105, "O89": 2.117, "O187": 2.144, "O103": 2.155, "O203": 2.373, "Si146": 3.102}, "iao_charge": 1.49, "iao_charge_in_the_clean_stack": 1.62}, {"atom": "Zr27", "bonds_angstrom": {"O157": 1.984, "O81": 2.005, "O105": 2.149, "O59": 2.21, "O112": 2.548, "Si146": 3.213}, "iao_charge": 1.31, "iao_charge_in_the_clean_stack": 1.69}, {"atom": "Zr2", "bonds_angstrom": {"O97": 2.007, "O108": 2.066, "O103": 2.073, "O120": 2.097, "O211": 2.109, "O89": 2.115}, "iao_charge": 1.55, "iao_charge_in_the_clean_stack": 1.58}, {"atom": "O105", "bonds_angstrom": {"Zr31": 2.063, "Zr27": 2.149, "Zr29": 2.317, "Zr39": 2.507}, "bond_angles_degrees": [97.4, 100.9, 104.3, 106.8, 110.6, 132.1], "iao_charge": -0.82, "iao_charge_in_the_clean_stack": -0.8}, {"atom": "O70", "bonds_angstrom": {"Zr12": 2.036, "Zr4": 2.062, "Zr13": 2.254}, "bond_angles_degrees": [102.9, 104.4, 144.7], "iao_charge": -0.8, "iao_charge_in_the_clean_stack": -0.86}, {"atom": "O99", "bonds_angstrom": {"Zr12": 2.024, "Zr29": 2.031, "Zr26": 2.23}, "bond_angles_degrees": [103.2, 122.9, 133.3], "iao_charge": -0.79, "iao_charge_in_the_clean_stack": -0.83}, {"atom": "O178", "bonds_angstrom": {"Si145": 1.592, "Zr26": 2.04}, "bond_angles_degrees": [119.0], "iao_charge": -0.89, "iao_charge_in_the_clean_stack": -0.91}], "distances_across_the_defect_angstrom": {"Si146–Zr31": 3.1, "Si146–Zr27": 3.21, "Zr31–Zr27": 3.46}, "new_bonds_angstrom": {"Zr13–O70": 2.25, "Zr27–O59": 2.21, "Zr27–O105": 2.15, "Zr27–O112": 2.55, "Zr27–Si146": 3.21, "Zr39–O105": 2.51}, "broken_bonds_angstrom": {"Zr2–O105": 3.5, "Zr27–O70": 4.51, "Zr27–O99": 4.18, "Zr27–O178": 4.39, "Zr28–O89": 3.24, "Zr31–O85": 3.3}, "largest_move_of_a_host_atom_angstrom": {"within 5 Å": 2.27, "beyond": 0.78}, "hirshfeld_spins": {"Zr27": 0.42, "Zr22": 0.17, "Zr16": 0.09}, "hyperfine_couplings_MHz": [{"atom": "Zr27", "isotope": "Zr-91", "isotropic": -79.4, "principal_values": [-100.0, -75.6, -62.6]}, {"atom": "O112", "isotope": "O-17", "isotropic": -25.1, "principal_values": [-37.9, -18.9, -18.6]}, {"atom": "O216", "isotope": "O-17", "isotropic": -26.7, "principal_values": [-32.4, -24.0, -23.7]}, {"atom": "Si146", "isotope": "Si-29", "isotropic": -25.5, "principal_values": [-28.2, -24.7, -23.5]}], "localised_orbitals": [{"eV": 1.75, "spin": "up", "filling": 1.0, "share_on_the_near_atoms": 0.93, "largest_shares": {"Si146": 0.38, "Zr27": 0.12, "Zr31": 0.1, "O85": 0.09}}, {"eV": 1.85, "spin": "down", "filling": 1.0, "share_on_the_near_atoms": 0.94, "largest_shares": {"Si146": 0.4, "Zr31": 0.11, "Zr27": 0.09, "O85": 0.09}}, {"eV": 4.06, "spin": "up", "filling": 1.0, "share_on_the_near_atoms": 0.54, "largest_shares": {"Zr27": 0.34, "Zr22": 0.13, "O112": 0.08, "Zr16": 0.06}}, {"eV": 5.48, "spin": "down", "filling": 0.0, "share_on_the_near_atoms": 0.4, "largest_shares": {"Zr27": 0.14, "Zr31": 0.11, "Zr22": 0.1, "Zr16": 0.05}}, {"eV": 5.6, "spin": "up", "filling": 0.0, "share_on_the_near_atoms": 0.39, "largest_shares": {"Zr31": 0.22, "Zr2": 0.05, "Zr6": 0.04}}], "included_correction_for_periodic_images_eV": 0.03, "near_atoms_angstrom": {"Si146": [0.98, -0.57, -1.38], "Zr27": [0.51, 2.07, 0.38], "Zr31": [1.0, -1.11, 1.67], "O105": [0.63, 0.86, 2.16], "O157": [-0.66, 2.19, -1.21], "O118": [-0.23, -1.36, -2.21], "O115": [0.29, -2.78, 0.6], "O176": [1.5, 0.69, -2.36], "O178": [-2.9, -0.68, 0.68], "O85": [2.16, -1.74, -1.35], "O89": [-0.86, -1.39, 2.64], "O81": [-0.61, 3.01, 1.76], "O59": [2.38, 2.55, -0.69], "O203": [3.04, 0.05, 2.05], "Si132": [-0.8, -2.87, -2.32], "O187": [2.69, -2.38, 1.33], "Si128": [2.68, 1.77, -2.12], "O99": [-2.52, 0.86, 2.98], "Zr29": [-0.87, 1.85, 3.62], "Zr26": [-2.97, -1.3, 2.63], "Si145": [-4.17, -0.92, -0.25], "O103": [1.34, -2.21, 3.49], "O112": [2.23, 3.25, 1.85], "Zr39": [2.73, 1.76, 3.2], "Zr2": [-0.2, -1.46, 4.65], "O97": [0.02, 0.52, 4.94], "O70": [-3.74, 3.16, 1.44], "O211": [-2.28, -1.11, 4.8], "Zr12": [-4.33, 1.75, 2.79], "Zr4": [-4.21, 4.1, -0.33], "O108": [-0.99, -3.28, 5.22], "Zr13": [-2.95, 4.84, 2.71], "O120": [1.17, -1.7, 6.21]}}, "change of HSE06's formation energy in a cell of twice the area, eV": -0.16, "higher_forms_without_the_electronic_search": {"HSE06": [{"eV_higher": 0.09, "net_spin_moment_mu_B": 1, "new_bonds_angstrom": {"Zr13–O70": 2.29, "Zr22–O216": 2.81, "Zr27–O105": 2.15}, "broken_bonds_angstrom": {"Zr2–O105": 3.25, "Zr27–O70": 3.3, "Zr28–O89": 3.1, "Zr31–O85": 3.29}}], "r²SCAN": [{"eV_higher": 0.05, "net_spin_moment_mu_B": 1, "new_bonds_angstrom": {"Zr13–O70": 2.26, "Zr27–O59": 2.22, "Zr27–O105": 2.17, "Zr27–O112": 2.56, "Zr27–Si146": 3.22}, "broken_bonds_angstrom": {"Zr2–O105": 3.49, "Zr27–O70": 4.46, "Zr27–O99": 4.15, "Zr27–O178": 4.35, "Zr28–O89": 3.22, "Zr31–O85": 3.32}}, {"eV_higher": 0.11, "net_spin_moment_mu_B": 1, "new_bonds_angstrom": {"Zr13–O70": 2.28, "Zr27–O105": 2.24, "Zr27–Si146": 2.98}, "broken_bonds_angstrom": {"Zr2–O105": 3.27, "Zr27–O70": 3.43, "Zr28–O89": 3.17}}, {"eV_higher": 0.15, "net_spin_moment_mu_B": 1, "new_bonds_angstrom": {"Zr13–O70": 2.29, "Zr27–O105": 2.44, "Zr27–Si146": 3.06}, "broken_bonds_angstrom": {"Zr27–O70": 3.33}}, {"eV_higher": 0.27, "net_spin_moment_mu_B": 1, "broken_bonds_angstrom": {"Zr31–O85": 3.39}}]}}, {"charge": "−2", "formation_energy_eV": {"HSE06": 15.8, "HISS": 17.67, "r²SCAN": 14.41}, "in_HSE06": {"net_spin_moment_mu_B": 0, "atoms": [{"atom": "Si146", "bonds_angstrom": {"O85": 1.678, "O176": 1.681, "O118": 1.689, "Zr31": 2.864}, "bond_angles_degrees": [100.7, 103.5, 105.8, 106.3, 111.3, 126.2], "iao_charge": 1.12, "iao_charge_in_the_clean_stack": 1.79}, {"atom": "Zr31", "bonds_angstrom": {"O187": 2.172, "O115": 2.187, "O105": 2.196, "O89": 2.251, "O103": 2.359, "O203": 2.447, "Si146": 2.864}, "iao_charge": 1.12, "iao_charge_in_the_clean_stack": 1.62}, {"atom": "Zr27", "bonds_angstrom": {"O157": 2.004, "O81": 2.053, "O105": 2.149, "O59": 2.185, "O112": 2.358}, "iao_charge": 1.3, "iao_charge_in_the_clean_stack": 1.69}, {"atom": "Zr2", "bonds_angstrom": {"O97": 2.017, "O103": 2.019, "O108": 2.08, "O89": 2.091, "O211": 2.149, "O120": 2.158}, "iao_charge": 1.56, "iao_charge_in_the_clean_stack": 1.58}, {"atom": "O105", "bonds_angstrom": {"Zr27": 2.149, "Zr31": 2.196, "Zr29": 2.227, "Zr39": 2.305}, "bond_angles_degrees": [94.4, 100.8, 104.0, 105.4, 110.9, 135.5], "iao_charge": -0.81, "iao_charge_in_the_clean_stack": -0.8}, {"atom": "Zr21", "bonds_angstrom": {"O85": 1.941, "O187": 2.07, "O170": 2.121, "O115": 2.139, "O62": 2.35, "O208": 2.49}, "iao_charge": 1.48, "iao_charge_in_the_clean_stack": 1.68}, {"atom": "O102", "bonds_angstrom": {"Zr15": 2.046, "Zr16": 2.058, "Zr22": 2.33}, "bond_angles_degrees": [101.8, 106.3, 139.3], "iao_charge": -0.81, "iao_charge_in_the_clean_stack": -0.82}, {"atom": "O70", "bonds_angstrom": {"Zr12": 2.029, "Zr4": 2.058, "Zr13": 2.258}, "bond_angles_degrees": [102.6, 104.1, 145.3], "iao_charge": -0.8, "iao_charge_in_the_clean_stack": -0.86}], "distances_across_the_defect_angstrom": {"Si146–Zr31": 2.86, "Zr31–Zr27": 3.19, "Si146–Zr27": 3.34}, "new_bonds_angstrom": {"Zr13–O70": 2.26, "Zr27–O59": 2.19, "Zr27–O105": 2.15, "Zr27–O112": 2.36, "Zr39–O105": 2.3}, "broken_bonds_angstrom": {"Zr2–O105": 3.3, "Zr21–O102": 2.94, "Zr27–O70": 4.61, "Zr27–O99": 4.17, "Zr27–O178": 4.38, "Zr28–O89": 3.19, "Zr31–O85": 3.64}, "largest_move_of_a_host_atom_angstrom": {"within 5 Å": 2.34, "beyond": 0.78}, "localised_orbitals": [{"eV": 1.86, "spin": "both", "filling": 1.0, "share_on_the_near_atoms": 0.94, "largest_shares": {"Si146": 0.36, "Zr31": 0.16, "O85": 0.11, "O176": 0.08}}, {"eV": 4.23, "spin": "both", "filling": 1.0, "share_on_the_near_atoms": 0.88, "largest_shares": {"Zr31": 0.29, "Zr27": 0.22, "Zr21": 0.09, "Si146": 0.07}}], "included_correction_for_periodic_images_eV": 0.12, "near_atoms_angstrom": {"Si146": [1.16, -0.73, -1.43], "Zr31": [1.03, -1.04, 1.42], "Zr27": [0.62, 1.98, 0.46], "O157": [-0.59, 2.21, -1.12], "O118": [-0.2, -1.39, -2.18], "O105": [0.72, 0.93, 2.34], "O176": [1.51, 0.7, -2.26], "O89": [-0.89, -1.38, 2.54], "O178": [-2.9, -0.64, 0.65], "O115": [0.35, -2.99, 0.72], "O85": [2.34, -1.82, -1.89], "O81": [-0.57, 3.01, 1.78], "O59": [2.4, 2.59, -0.65], "O203": [3.1, 0.14, 1.97], "Si132": [-0.81, -2.88, -2.3], "Zr21": [2.09, -3.16, -0.5], "Si128": [2.67, 1.8, -2.08], "O187": [2.77, -2.33, 1.27], "Zr29": [-0.85, 1.86, 3.61], "O112": [2.1, 3.25, 1.78], "O103": [1.39, -2.16, 3.46], "O62": [0.47, -3.94, -2.01], "Zr39": [2.7, 1.77, 3.18], "Zr2": [-0.16, -1.39, 4.5], "O97": [0.02, 0.56, 4.98], "O70": [-3.73, 3.16, 1.45], "Zr22": [0.43, 4.59, 2.73], "O211": [-2.27, -1.07, 4.76], "Zr15": [2.51, -3.74, 3.0], "Zr16": [3.06, 4.48, 0.4], "Zr12": [-4.34, 1.76, 2.79], "O170": [4.01, -4.07, -0.57], "O102": [2.08, -5.19, 1.63], "O208": [1.95, 5.41, -1.04], "Zr4": [-4.17, 4.11, -0.33], "O108": [-0.97, -3.21, 5.12], "Zr13": [-2.95, 4.85, 2.73], "O120": [1.17, -1.69, 6.18]}}, "change of HSE06's formation energy in a cell of twice the area, eV": 0.02, "higher_forms_without_the_electronic_search": {"HSE06": [{"eV_higher": 0.07, "net_spin_moment_mu_B": 0, "new_bonds_angstrom": {"Zr13–O70": 2.25, "Zr22–O216": 2.52, "Zr27–O105": 2.36}, "broken_bonds_angstrom": {"Zr27–O70": 3.37, "Zr31–O85": 3.49}}], "r²SCAN": [{"eV_higher": 0.04, "net_spin_moment_mu_B": 0, "new_bonds_angstrom": {"Zr13–O70": 2.27, "Zr27–O59": 2.2, "Zr27–O105": 2.17, "Zr27–O112": 2.36}, "broken_bonds_angstrom": {"Zr2–O105": 3.28, "Zr21–O102": 2.91, "Zr27–O70": 4.57, "Zr27–O99": 4.16, "Zr27–O178": 4.36, "Zr28–O89": 3.15, "Zr31–O85": 3.66}}, {"eV_higher": 0.09, "net_spin_moment_mu_B": 0, "new_bonds_angstrom": {"Zr13–O70": 2.27, "Zr22–O216": 2.61, "Zr27–O105": 2.22}, "broken_bonds_angstrom": {"Zr2–O105": 3.01, "Zr27–O70": 3.34, "Zr31–O85": 3.47}}, {"eV_higher": 0.43, "net_spin_moment_mu_B": 0, "new_bonds_angstrom": {"Zr13–O70": 2.27, "Zr27–O105": 2.44, "Zr27–Si146": 2.96}, "broken_bonds_angstrom": {"Zr27–O70": 3.45, "Zr39–O105": 3.2}}, {"eV_higher": 0.49, "net_spin_moment_mu_B": 0, "new_bonds_angstrom": {"Zr13–O70": 2.26, "Zr27–O105": 2.24, "Zr27–Si146": 2.89}, "broken_bonds_angstrom": {"Zr2–O105": 3.32, "Zr27–O70": 3.55, "Zr28–O89": 3.21}}]}}], "to_add_to_HSE06's_formation_energies_eV": {"with O from amorphous ZrO₂ that is in equilibrium with the element Zr": -5.16}, "agreement_of_the_functionals": {"formation_energies_of_one_sign": "5 of 5"}, "run_times": ["r²SCAN relaxation in our DFT code, 29 runs (224 to 225 atoms): 62 to 941 s each on 16 vCPUs (AMD EPYC, Intel Xeon, Intel Xeon 6975P-C, Intel Xeon Platinum 8488C).", "search of the defect's forms with the learned potential PET-MAD, 2 runs (224 atoms): 458 to 508 s each on 16 vCPUs (Intel Xeon).", "r²SCAN single point with a search for lower states in our DFT code, 6 runs (224 to 225 atoms): 164 to 1,348 s each on 16 vCPUs (AMD EPYC, Intel Xeon).", "r²SCAN rough single points on the proposed forms in our DFT code, 3 runs (224 atoms): 26 to 105 s each on 16 vCPUs (AMD EPYC).", "relaxations with a learned potential, and not DFT, 10 runs (224 atoms): 8 to 19 s each on one shared H100.", "HSE06 relaxation in our DFT code, 9 runs (224 to 225 atoms): 447 to 2,047 s each on 16 vCPUs (AMD EPYC, AMD EPYC 9755, Intel Xeon).", "HSE06 single point with a search for lower states in our DFT code, 13 runs (224 to 225 atoms): 623 to 3,741 s each on 32 vCPUs (AMD EPYC, Intel Xeon).", "HISS single point with a search for lower states in our DFT code, 6 runs (224 to 225 atoms): 663 to 1,837 s each on 32 vCPUs (AMD EPYC, Intel Xeon).", "TASK single point with a search for lower states in our DFT code, 6 runs (224 to 225 atoms): 143 to 1,354 s each on 16 vCPUs (AMD EPYC, Intel Xeon, Intel Xeon 6975P-C, Intel Xeon Platinum 8488C).", "HSE06 relaxation in our DFT code (450 atoms): 30 s on one H200.", "HSE06 relaxation in our DFT code, 5 runs (449 atoms): 54 to 145 s each on one H100."]}